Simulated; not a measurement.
{"formula": "NbV2W3Mo6", "space_group": "Cmmm", "property": "electric field gradients and quadrupole couplings", "method": {"name": "r²SCAN", "program": "dft", "known_error": "In our tests on 74 crystals, 83 quadrupole couplings of various elements lay typically 10% from the measured ones, and within 25% four times in five, though small ones can be far off."}, "notes": ["Spin–orbit coupling is left out, which can move the gradients at and beside W. In our tests it moved some heavy elements' by next to nothing, and Bi's in Bi₂Se₃ by over half."], "caution": "Some of these results are doubtful; see the notes after them.", "structure": {"cell": {"a": 4.462, "b": 9.414, "c": 8.848}, "sites": [["Nb", "2a", 0, 0, 0], ["V", "4i", 0, 0.3314, 0], ["W", "2d", 0, 0, 0.5], ["W", "4j", 0, 0.3334, 0.5], ["Mo", "4l", 0, 0.5, 0.2476], ["Mo", "8n", 0, 0.1682, 0.248]], "relaxed_in": "r²SCAN", "starting_structure": "a calculated one from the Alexandria database"}, "values": {"sites": null}, "ground_state": {"method": "r²SCAN", "program": "dft", "energy_above_hull_meV_per_atom": 51, "magnetic_order": "none"}, "notes_on_the_results": {"notes": ["The gradients are for atoms at rest. Vzz is the tensor's principal value of largest size, in 10²¹ V/m², and η its asymmetry. C_Q is the size of eQVzz/h, for ⁹³Nb, which has spin 9/2 and Q = −320 mb (Stone, IAEA, INDC(NDS)-0833, 2021). A site's number counts its element's sites in the structure's order. None is given as a value, since a gradient at Nb didn't settle.", "The gradient at Nb didn't settle, since its Vzz of about +0.08 changes by 0.08 on a coarser mesh of k-points.", "Vzz at other sites: V −0.24, W1 +3.65, W2 +2.47, Mo1 +0.75 (with η = 0.88, so of unsure sign), Mo2 +0.61. Vzz at Mo is unsure, since it changes much with the k-points.", "At another element's site that isn't called unsure, a coarser mesh of k-points may change the gradient by up to a quarter, or by 0.04 × 10²¹ V/m² where it is small."]}, "run_times": {"this_property": ["r²SCAN single point with electric field gradients, 2 runs (12 atoms): 9 s (540 k-points) and 15 s (1,024 k-points) on 16 vCPUs (AMD EPYC)."]}}